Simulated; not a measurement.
{"formula": "Ca3LaZn8", "space_group": "R3m", "property": "Bader charges", "method": {"name": "r²SCAN, with Bader's analysis of the density", "program": "our DFT code", "known_error": "In our tests on over 100 crystals, our DFT code's and VASP's mean charges of an element differed by 0.01 e in the median, and by about 0.3 e at most, in perchlorates, where our DFT code's match a calculation with all the electrons."}, "notes": ["A Bader charge is not an oxidation state: in a salt it's usually smaller, and in an alloy it also counts how the atoms share the space.", "Our own script averages the atoms' charges, and gives any maximum of the density on a bond between two like atoms of a non-metal or metalloid to those atoms.", "Electrons between the atoms, as in an electride, count as an atom's unless the density has a maximum there."], "values": {"mean_charges_e": {"Ca": 1.29, "La": 1.14, "Zn": -0.63}, "mean_basin_volumes_Å3": {"Ca": 14.5, "La": 24.2, "Zn": 21.5}}, "structure": {"cell": {"a": 5.53, "c": 27.198}, "sites": [["Ca", "3a", 0, 0, 0], ["Ca", "3a", 0, 0, 0.1245], ["Ca", "3a", 0, 0, 0.4976], ["La", "3a", 0, 0, 0.6223], ["Zn", "3a", 0, 0, 0.3119], ["Zn", "3a", 0, 0, 0.8099], ["Zn", "9b", 0.1661, 0.8339, 0.3953], ["Zn", "9b", 0.1679, 0.8321, 0.8935]], "relaxed_in": "r²SCAN", "starting_structure": "a calculated one from the Alexandria database"}, "ground_state": {"method": "r²SCAN", "program": "our DFT code", "energy_above_hull_meV_per_atom": 48, "magnetic_order": "none"}, "run_times": {"this_property": ["Our DFT code, r²SCAN single point with Bader charges (12 atoms, 392 k-points): 58 s on 4 vCPUs (Intel Xeon)."]}}